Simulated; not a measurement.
{"formula": "YCuS2", "space_group": "Pnma", "property": "point defect", "of": {"defect": "N on S's site", "site": ["S", "4c", 0.2979, 0.25, 0.2562]}, "method": {"name": "HSE06 supercell at one k-point, with the atoms held where r²SCAN left them after a search in PBEsol, and corrected for its size", "program": "VASP 6.6.1, with our DFT code for the band gap and the permittivities, and pydefect 0.10.1 for the correction", "known_error": "Only two deep acceptors' levels were checked, which were 0.06 and 0.13 eV deeper than measured."}, "notes": ["Charges from +1 to −1 were calculated, in a supercell of 64 atoms whose images lie 10.1 Å apart. There, at one mean-value k-point, away from Γ, VASP relaxed nine defect structures with PBEsol, and then, with r²SCAN, the best at each charge that the defect held. A relaxation stops, often at its first step in the second functional, once it is predicted to gain under 4 meV more in the first or 8 meV in the second, and that gain is counted. One that runs out of steps may have up to 50 meV left. The size correction (after Kumagai and Oba) uses a static permittivity of 13.3 to 16.0 by axis. Of two sites it is on the one that is lowest at a charge of −1, by 0.24 eV in PBEsol. Its other charges were started only there, and on another site its levels may differ.", "Only the nearest neighbours are listed, so longer bonds may be left out.", "The remaining notes are on the crystal's structure and ground state.", "r²SCAN puts Cu's and Ag's filled d levels too high, so such a compound's gap is typically 0.6 to 1.1 eV too narrow, and can close."], "caution": "Some of these results are doubtful; see the notes after them.", "values": {"host_band_gap_eV": 2.67, "stable_charges": [0, -1], "further_charges_may_be_stable": true, "transition_levels": [{"charges": "0/-1", "above_valence_band_eV": null, "below_conduction_band_eV": null}]}, "structure": {"cell": {"a": 13.454, "b": 3.946, "c": 6.245}, "sites": [["Y", "4c", 0.1345, 0.25, 0.0023], ["Cu", "4c", 0.4565, 0.25, 0.1218], ["S", "4c", 0.2979, 0.25, 0.2562], ["S", "4c", 0.4612, 0.25, 0.7461]], "relaxed_in": "r²SCAN", "starting_structure": "a measured one from the Crystallography Open Database"}, "ground_state": {"method": "r²SCAN", "program": "our DFT code", "energy_above_hull_meV_per_atom": 0, "magnetic_order": "none"}, "notes_on_the_results": {"notes": ["VASP then ran HSE06 on two of the defect's structures and on the perfect cell, with the atoms held. Those are the states that were stable in r²SCAN or might become so, and the hybrid hasn't tested any other charge. The valence-band top is the perfect cell's highest level, moved by r²SCAN's step from its k-point to the true top, and the gap of 2.7 eV is HSE06's by our DFT code.", "As the Fermi level rises through the gap, the defect's charge goes from 0 to −1. (0/−1) isn't settled: at a charge of 0, the search for a trapped hole found only one that has at most a quarter of its orbital on any one atom, and whose depth this method can't give. It isn't known whether the defect can turn positive.", "Counting from the valence-band top, the study from r²SCAN's energies, in the same gap, has (0/−1) not settled.", "At a charge of −1, it has 1 Cu at 2.02 Å and 3 Y at 2.20 to 2.23 Å, where S had 1 Cu at 2.29 Å and 3 Y at 2.66 to 2.71 Å, and one Y atom has moved 0.7 Å towards the defect's site.", "In HSE06 some of the charge is in a band at a charge of 0, so that state is left out.", "These further numbers aren't settled. A state at a charge of 0 isn't counted, since some of the charge is in a band. If it is counted, then by HSE06's own states, at 0 and −1, (0/−1) lies 0.07 eV above the valence-band top. The energy of a hole in a wide orbital depends on the cell. At its one k-point, the perfect crystal's highest filled level lies 0.14 eV below the valence-band top, and the hole gains up to 0.10 eV by exchange with itself.", "HSE06 often makes so wide a gap too narrow, by a few tenths of an eV or, in the widest, by over 2 eV, so levels may lie further from one edge or both than is given, and one just inside the true gap may be missed.", "Another form of this crystal is 1 meV per atom lower, so this one may be unstable to a distortion that this supercell can't hold."]}, "run_times": {"this_property": ["Our DFT code, r²SCAN single point (16 atoms, 30 k-points): 10 s on 4 vCPUs (AMD EPYC).", "Our DFT code, HSE06 single point with band energies (16 atoms, 30 k-points, bands at 4 k-points): 1.8 min on 16 vCPUs (AMD EPYC).", "Our DFT code, r²SCAN single point with band energies (16 atoms, 64 k-points, bands at 4 k-points): 16 s on 4 vCPUs (AMD EPYC).", "Our DFT code, r²SCAN DFPT Γ-point phonons, permittivity and Born charges with their ground state (16 atoms, 48 k-points, further k-points of its own for the field's response): 88 s on 16 vCPUs (AMD EPYC).", "pydefect, finite-size charge corrections, 13 runs: 2 to 5 s each on 4 vCPUs, summing to 35 s.", "Its runs, timed or not, include those on the perfect crystal, and the semilocal search for the defect's structures."]}}